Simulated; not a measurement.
{"formula": "Ca2ZnN2", "space_group": "I4/mmm", "property": "point defect", "of": {"defect": "N vacancy"}, "method": {"name": "HSE06 supercell at one k-point, with the atoms held where r²SCAN left them after a search in PBEsol, and corrected for its size", "program": "VASP 6.6.1, with our DFT code for the band gap and the permittivities, and pydefect 0.10.1 for the correction", "known_error": "Seven anion vacancies' levels were 0.5 eV from measured ones on average."}, "notes": ["Charges from +3 to +1 were calculated, in a supercell of 60 atoms whose images lie 10.1 Å apart. There, at one mean-value k-point, away from Γ, VASP relaxed four defect structures with PBEsol, and then, with r²SCAN, the best at each charge that the defect held. A relaxation stops, often at its first step in the second functional, once it is predicted to gain under 4 meV more in the first or 8 meV in the second, and that gain is counted. One that runs out of steps may have up to 50 meV left. The size correction (after Kumagai and Oba) uses a static permittivity of 14.0 to 14.1 by axis.", "VASP then ran HSE06 on one of the defect's structures and on the perfect cell, with the atoms held. Those are the states that were stable in r²SCAN or might become so, and the hybrid hasn't tested any other charge. The valence-band top is the perfect cell's highest level, moved by r²SCAN's step from its k-point to the true top, and the gap of 1.6 eV is HSE06's by our DFT code.", "A shallow level's depth isn't the hybrid's own, since the model takes its mass and permittivity from the study in r²SCAN."], "caution": "Some of these results are doubtful; see the notes after them.", "values": {"host_band_gap_eV": 1.65, "stable_charges": [1, 0], "further_charges_may_be_stable": true, "transition_levels": [{"charges": "+1/0", "above_valence_band_eV": 1.56, "below_conduction_band_eV": 0.08, "kind": "shallow donor"}]}, "structure": {"cell": {"a": 3.571, "c": 12.503}, "sites": [["Ca", "4e", 0, 0, 0.3369], ["Zn", "2a", 0, 0, 0], ["N", "4e", 0, 0, 0.1456]], "relaxed_in": "r²SCAN", "starting_structure": "a measured one from the Crystallography Open Database"}, "ground_state": {"method": "r²SCAN", "program": "our DFT code", "energy_above_hull_meV_per_atom": 0, "magnetic_order": "none"}, "notes_on_the_results": {"notes": ["As the Fermi level rises through the gap, the defect's charge goes from +1 to 0. (+1/0) is shallow: no supercell had that charge, and a hydrogen-like model with a calculated band mass of 1.2 free-electron masses binds it by roughly 0.083 eV. No negative state was found to be stable in the gap.", "Counting from the valence-band top, the study from r²SCAN's energies, in the same gap, has (+1/0) shallow, about 0.083 eV from the conduction-band bottom by a hydrogen-like model.", "At a charge of +1, its nearest Zn (at first 1.82 Å away) moves about 0.1 Å inwards.", "No run was made at a charge of 0, so a deeper state there isn't ruled out. No run was made at a negative charge, since the search stops where PBEsol shows no level of the defect's own for more electrons, so such a state isn't ruled out.", "The remaining notes are on the crystal's structure and ground state.", "At its size, the gap in r²SCAN is typically 20 to 40% too narrow, by our tests, and can be under half the real one."]}, "run_times": {"this_property": ["Our DFT code, r²SCAN single point (5 atoms, 147 k-points): 5 s on 4 vCPUs (AMD EPYC).", "Our DFT code, HSE06 single point with band energies (5 atoms, 243 k-points, bands at 4 k-points): 34 s on 16 vCPUs (AMD EPYC).", "Our DFT code, r²SCAN single point with band energies (5 atoms, 243 k-points, bands at 4 k-points): 5 s on 4 vCPUs (AMD EPYC).", "Our DFT code, r²SCAN DFPT Γ-point phonons, permittivity and Born charges with their ground state (5 atoms, 288 k-points, further k-points of its own for the field's response): 30 s on 4 vCPUs (Intel Xeon 6975P-C).", "pydefect, finite-size charge corrections, 6 runs: 2 to 4 s each on 4 vCPUs (Intel Xeon), summing to 15 s.", "Its runs, timed or not, include those on the perfect crystal, and the semilocal search for the defect's structures."]}}